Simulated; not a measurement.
{"formula": "Ru2VIn", "space_group": "P4/mmm", "property": "Bader charges", "method": {"name": "r²SCAN, with Bader's analysis of the density", "program": "our DFT code", "known_error": "In our tests on over 100 crystals, our DFT code's and VASP's mean charges of an element differed by 0.01 e in the median, and by about 0.3 e at most, in perchlorates, where our DFT code's match a calculation with all the electrons."}, "notes": ["A Bader charge is not an oxidation state: in a salt it's usually smaller, and in an alloy it also counts how the atoms share the space.", "Our own script averages the atoms' charges, and gives any maximum of the density on a bond between two like atoms of a non-metal or metalloid to those atoms.", "Electrons between the atoms, as in an electride, count as an atom's unless the density has a maximum there."], "structure": {"cell": {"a": 3.056, "c": 6.37}, "sites": [["Ru", "2g", 0, 0, 0.2211], ["V", "1c", 0.5, 0.5, 0], ["In", "1d", 0.5, 0.5, 0.5]], "relaxed_in": "r²SCAN", "starting_structure": "a calculated one from the Open Quantum Materials Database"}, "values": {"mean_charges_e": {"Ru": -0.84, "V": 1.22, "In": 0.47}, "mean_basin_volumes_Å3": {"Ru": 17.6, "V": 9.1, "In": 15.2}}, "ground_state": {"method": "r²SCAN", "program": "our DFT code", "energy_above_hull_meV_per_atom": 0, "magnetic_order": "none"}, "run_times": {"this_property": ["Our DFT code, r²SCAN single point with Bader charges (4 atoms, 3,388 k-points): 27 s on 4 vCPUs (AMD EPYC)."]}}